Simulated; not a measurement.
{"formula": "Ba2MgHfSe5", "space_group": "Cmc2_1", "property": "Bader charges", "method": {"name": "r²SCAN+rVV10, with Bader's analysis of the density", "program": "our DFT code", "known_error": "In our tests on over 100 crystals, our DFT code's and VASP's mean charges of an element differed by 0.01 e in the median, and by about 0.3 e at most, in perchlorates, where our DFT code's match a calculation with all the electrons."}, "notes": ["Sites are numbered by element in the order of the structure's list, and are given only where an element's atoms differ by 0.05 e or more.", "A Bader charge is not an oxidation state: in a salt it's usually smaller, and in an alloy it also counts how the atoms share the space.", "Our own script averages the atoms' charges, and gives any maximum of the density on a bond between two like atoms of a non-metal or metalloid to those atoms.", "The values leave out spin–orbit coupling.", "The remaining notes are on the crystal's structure and ground state.", "The gap in r²SCAN+rVV10 is typically 20 to 30% too narrow, by our tests.", "With spin–orbit coupling a gap in r²SCAN+rVV10 is usually too narrow, so it needn't be nearer the real one than the gap without."], "caution": "The crystal's structure or ground state is in some doubt; see the notes after the results.", "values": {"mean_charges_e": {"Ba": 1.45, "Mg": 1.64, "Hf": 2.12, "Se": -1.33}, "charges_of_unlike_sites_e": {"Se1": -1.44, "Se2": -1.21, "Se3": -1.32, "Se4": -1.25, "Se5": -1.43}, "mean_basin_volumes_Å3": {"Ba": 26.8, "Mg": 6.6, "Hf": 13.9, "Se": 36.1}}, "structure": {"cell": {"a": 4.162, "b": 18.431, "c": 13.273}, "sites": [["Ba", "4a", 0, 0.1082, 0], ["Ba", "4a", 0, 0.1298, 0.3763], ["Mg", "4a", 0, 0.443, 0.2364], ["Hf", "4a", 0, 0.2113, 0.6659], ["Se", "4a", 0, 0.0653, 0.629], ["Se", "4a", 0, 0.2828, 0.0333], ["Se", "4a", 0, 0.3051, 0.3032], ["Se", "4a", 0, 0.3513, 0.6833], ["Se", "4a", 0, 0.4979, 0.9041]], "relaxed_in": "r²SCAN+rVV10", "starting_structure": "a calculated one from the Alexandria database"}, "ground_state": {"method": "r²SCAN+rVV10", "program": "our DFT code", "energy_above_hull_meV_per_atom": 45, "magnetic_order": "none"}, "notes_on_the_results": {"notes": ["The remaining notes are on the crystal's structure and ground state.", "The ground state's band edges weren't searched for again with spin–orbit coupling, so its gap with that may be too wide."]}, "run_times": {"this_property": ["Our DFT code, r²SCAN+rVV10 single point with Bader charges (18 atoms, 80 k-points): 34 s on 16 vCPUs (AMD EPYC)."]}}